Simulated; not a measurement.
{"formula": "MoCr2Ga", "space_group": "Ama2", "property": "Bader charges", "method": {"name": "r²SCAN, with Bader's analysis of the density", "program": "our DFT code", "known_error": "In our tests on over 100 crystals, our DFT code's and VASP's mean charges of an element differed by 0.01 e in the median, and by about 0.3 e at most, in perchlorates, where our DFT code's match a calculation with all the electrons."}, "notes": ["A Bader charge is not an oxidation state: in a salt it's usually smaller, and in an alloy it also counts how the atoms share the space.", "Our own script averages the atoms' charges, and gives any maximum of the density on a bond between two like atoms of a non-metal or metalloid to those atoms.", "Electrons between the atoms, as in an electride, count as an atom's unless the density has a maximum there.", "The remaining notes are on the crystal's structure and ground state.", "r²SCAN puts the magnetic metals Cr, Fe and Co too low in energy beside many of their compounds, so one that has been made can seem unstable, most of all where that element is among its competing phases.", "r²SCAN can give a metal moments that are too large, or that the real one lacks, and can choose the wrong order."], "caution": "The crystal's structure or ground state is in some doubt; see the notes after the results.", "structure": {"cell": {"a": 4.779, "b": 6.745, "c": 6.819}, "sites": [["Mo", "4b", 0.25, 0.1235, 0], ["Cr", "4a", 0, 0, 0.3713], ["Cr", "4b", 0.25, 0.3717, 0.2517], ["Ga", "4b", 0.25, 0.243, 0.6249]], "relaxed_in": "r²SCAN", "starting_structure": "a calculated one from the Open Quantum Materials Database"}, "values": {"mean_charges_e": {"Mo": -0.17, "Cr": 0.35, "Ga": -0.53}, "mean_basin_volumes_Å3": {"Mo": 16.4, "Cr": 11.9, "Ga": 14.7}}, "ground_state": {"method": "r²SCAN", "program": "our DFT code", "energy_above_hull_meV_per_atom": 133, "magnetic_order": "antiferromagnetic"}, "notes_on_the_results": {"notes": ["The remaining notes are on the crystal's structure and ground state.", "In its magnetic order, a distortion strains the crystal by up to 0.5% and shifts atoms by up to 0.02 Å, which is averaged out in the structure that is given."]}, "run_times": {"this_property": ["Our DFT code, r²SCAN single point with Bader charges (8 atoms, 864 k-points, spin-polarised): 2.9 min on 16 vCPUs (AMD EPYC)."]}}